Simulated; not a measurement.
{"formula": "SrCu3Mn4O12", "space_group": "Im-3", "property": "magnetic ground state among collinear orders", "method": {"name": "r²SCAN+U (U = 1.7 eV on Mn)", "program": "dft", "known_error": "On oxides and halides with a U in our tests, it told rightly whether a magnet has a net moment or is an antiferromagnet in 158 of 184, missed measured ordered moments by 0.3 μB on average, and gave an order to 10 of 11 that really have none. Its competing phases and elements may have used one too. Put on one zero, their energies agreed within 0.13 meV per atom in nine of ten, but about one magnetic run in fifty ended in another state."}, "notes": ["The moments are spins alone, and a site's is that within a sphere whose radius is about 0.4 of its atom's shortest bond.", "Moments that are too large can reverse the polarisation's sign, as they do in iron.", "r²SCAN binds monovalent Cu in oxides too weakly against divalent Cu and the metal, by about 0.1 eV for each Cu atom in our test against measurement. So it makes Cu₂O unstable against CuO and Cu, though the real one is stable."], "caution": "Some of these results are doubtful; see the notes after them.", "values": {"magnetic_order": "ferrimagnetic", "kind_of_order_is_decided_in_this_method": false, "net_moment_μB_per_formula_unit": 9.0, "magnetisation_T": 0.55, "site_moments_μB": {"Cu": -0.64, "Mn": 2.62, "O": -0.08}, "spin_polarisation_at_fermi_level_percent": -9, "list_of_orders": [{"order": "the ground state's order (spins opposed in all of the Cu–Mn pairs at 3.16 Å and none of the Mn–Mn pairs at 3.65 Å)", "energy_meV_per_magnetic_atom": -14.7}, {"order": "spins opposed in 2/3 of the Cu–Mn pairs at 3.16 Å and none of the Mn–Mn pairs at 3.65 Å", "energy_meV_per_magnetic_atom": -5.0}, {"order": "spins opposed in half of the Cu–Mn pairs at 3.16 Å and 1/3 of the Mn–Mn pairs at 3.65 Å (0.5 μB on only 2/3 of the Cu)", "energy_meV_per_magnetic_atom": -2.1}, {"order": "parallel spins (0.4 μB on Cu)", "energy_meV_per_magnetic_atom": 0}]}, "structure": {"cell": {"a": 7.246}, "sites": [["Sr", "2a", 0, 0, 0], ["Cu", "6b", 0, 0.5, 0.5], ["Mn", "8c", 0.25, 0.25, 0.25], ["O", "24g", 0, 0.1841, 0.3053]], "relaxed_in": "r²SCAN+U (U = 1.7 eV on Mn)", "starting_structure": "a calculated one from the Alexandria database"}, "ground_state": {"method": "r²SCAN+U", "program": "dft", "energy_above_hull_meV_per_atom": 16}, "notes_on_the_results": {"notes": ["By their coarse meshes of k-points, the list's energies can be several meV off.", "The polarisation is averaged over about 0.1 eV, and is negative since it favours the minority spin.", "The magnetic order is undecided, since the runs disagree on how the lowest states rank. One of them has a net moment of 11.2 μB per formula unit, and the values are for another. Spins are opposed in all of the Cu–Mn pairs at 3.14 Å and in none of the Cu–Cu pairs at 3.62 Å. The pairs that O bridges at over 140° are Mn–O–Mn at 3.62 Å (142°), all parallel.", "This is the lowest state found from 14 collinear starts. The list's distances and energies, per Cu or Mn atom, are from rougher runs with fewer k-points, on the structure relaxed from parallel spins. With the two compared states relaxed and with the full k-points, this state lies 51 meV per Cu or Mn atom below parallel spins. The list leaves out further states, from −0.5 up.", "This order ends lower than in the list, after a relaxation that shifts atoms by up to 0.05 Å.", "The electrons with a U may settle in several states, and this is the lowest that a search found in this cell.", "The minority spin has a gap of 1.47 eV, with the Fermi level within 0.05 eV of its lower edge.", "The crystal comes out as a metal with its U, which suits insulators: a U favours moments, and an order of charges or orbitals that would open a gap can be missed."]}}